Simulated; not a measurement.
{"title": "Selective deposition: binding and first reactions of BuSH [butanethiol] on bare Ir(111)", "notation": "A star marks what is bound to the surface.", "series": [{"series": "Selective deposition: BuSH [butanethiol] on each surface", "what_changes": "the surface"}, {"series": "Selective deposition: each inhibitor on bare Ir(111)", "what_changes": "the inhibitor"}], "method": {"slab": "The slab was cut from the bulk crystal, with 4 atomic layers. The lowest 2 are held at the bulk's places. For this record DFT relaxed all but the 32 held atoms of the slab's 64 (Ir₆₄), in a periodic cell of 10.84 by 10.84 Å at 120° (1.02 nm²) that is 27.5 Å high.", "dft": "Plane-wave PAW DFT, with a cutoff of 570 eV (around which the plane waves fade out), a 3×3 mesh of k-points shifted from Γ by 0.5 and 0.5 of a step, Gaussian smearing of 0.2 eV and a dipole correction. Each gas is one molecule in a box, at the same cutoff. Structures were converged on r²SCAN+rVV10's own forces, to 0.03 eV/Å unless a doubt says otherwise, by our optimiser, in which a learned potential only chooses the next point. Each energy is then a single point with a search for lower electronic states, magnetic ones included. The values in optB88-vdW, rev-vdW-DF2 and RPBE are such single points on r²SCAN+rVV10's structures, and not those methods' own minima or saddles. RPBE has no dispersion term, so can put a state that dispersion binds, as it does a large adsorbed molecule, far too high.", "search_for_poses": "Poses of the whole molecule were proposed by the learned potential PET-MAD-S 1.6.0 and another learned potential, from 240 starts and by brief heating. DFT relaxed 6 of the lowest. The bound state is the lowest that stayed whole, of those and of the reactions' own starts, and a lower one may exist.", "search_for_reactions": "The sorts of reaction were chosen by rule, from the molecule's groups and the face's sites. Each was searched with the potential PET-MAD (PET-MAD-S 1.6, learned from r²SCAN without spin), with D3(BJ) added, from many docked starts at a few sites of each kind and from the lowest poses, by climbing from half-made bonds and by driving them. DFT followed the likeliest paths of the likeliest sorts, going by their tops and by how firmly their products are held. A product is its own path's, and a lower one may lie at another site. A saddle has a negative curvature in DFT, and was followed down on both sides. No barrier was searched for between the gas, the bound state and a path's own start. A lower path, or another reaction altogether, may exist.", "warnings": "The optimiser's points go through the program's interface for dynamics, which can warn of a trajectory's energy whenever the search jumps to an unrelated structure. A real change of electronic state at a given structure shows against its single point, and is then listed as a doubt.", "states": "All of these are r²SCAN+rVV10's, unless a key names another method. An atom's number is its place in the cell, and a bonded neighbour is any atom within about 1.3 times the sum of the covalent radii, which at a saddle can be a mere contact. Energies count from the surface before the step, with any arriving gas far away. An imaginary wavenumber is from DFT's curvature along a direction that the optimiser's model gave, so its size is a lower limit. Where a molecule has no bound empty level, its LUMO is a state of its box. A d band's centre is taken from 10 eV below the Fermi level to 5 eV above. The dipole is the whole cell's, and is positive where its positive end is on top. Lists of vibrations hold the other atoms still, and so can give a smaller imaginary one. Positions are those of the molecule and the atoms that hold it, with the vacuum along +z."}, "known_errors": ["This method's transition states missed our check against measurements: r²SCAN+rVV10 put 18 of 19, mostly of small molecules on silicon and metals, lower against the gas than experiments do, and was off by 0.38 eV on average (76% of their mean size, or 3.7 decades in a rate at 250 °C), and rev-vdW-DF2 by 0.30 eV (59%). A second check judged r²SCAN+rVV10's mean errors by pass marks that we fixed beforehand. Its measurements are mostly of small molecules, and its desorptions mostly of weakly bound ones, near 200 K. The 55 free-energy barriers to desorption from metals were 22% off, mostly too high, which passes, but is no better than guessing one value for all (rev-vdW-DF2 was 30% off, mostly too low, and misses). Without Au and Ag r²SCAN+rVV10's error is 32%, which would miss. The 31 on bare oxides and graphite were 18% off, which passes (rev-vdW-DF2 was 29% off, and misses). The 20 prefactors of desorption were 1.5 decades off, mostly too high, which only just passes, but is no better than guessing one value for all. The 16 free-energy barriers to a first reaction on metals were 26% off, mostly too low, which misses (rev-vdW-DF2 was 26% off, mostly too low, and misses). The 14 free-energy barriers to a layer's decomposition on metals were 51% off, mostly too high, which misses, and is no better than guessing one value for all (rev-vdW-DF2 was 50% off, and misses). The worst was four times too high, in a perfect layer that left its fragments no free site, and 3 more layers gave no value. The 10 chances that a precursor reacts at a collision were 4.2 decades off, too high in 8, which misses, and is no better than guessing one value for all (rev-vdW-DF2 was 4.0 decades off, too high in 8, and misses). About half of those references are our estimates from the dose that saturates a face, whereas the calculation is for its best site. The 12 chances that H₂ or CH₄ reacts at a collision with a metal were 1.6 decades off, too high in 12, which passes (rev-vdW-DF2 was 1.0 decades off, too high in 10, and passes). The 43 full layers' densities were 27% off, which misses. On metals the outcome was right for 42 of 43 molecules that react on heating, and 18 of 27 that leave whole, which misses. Another 5 of its slowest cases hadn't ended. No rate was checked for a precursor of Mo, Ru or Hf, on a native oxide, or for any precursor on a layer.", "In r²SCAN+rVV10, 39 bound states moved by 0.02 eV on average (1% of the binding), and by 0.2 eV at most. The tops of 34 fastest reactions moved by 0.11 eV (11% of the barrier): four were lower by 0.1 to 0.5 eV, and three were higher, the worst by 0.8 and 1.2 eV. Once a slower reaction's top fell by 0.5 eV, which made it the fastest. Both searches share their potentials and their rules for sites, so they can miss the same path.", "Outside the rates, energies are electronic ones, extrapolated to no smearing, with no zero-point, thermal or entropy terms and no spin–orbit coupling. They hold for this slab and coverage, and the slab's size wasn't varied for this case.", "The face is one ideal slab, without steps, defects or impurities other than any that its description names, and it carries one such molecule in each cell.", "These are calculated steps on ideal slabs, and no forecast of whether or where a film grows, even where the methods agree. A rule that we built on such steps called 22 of 50 published cases of selective deposition rightly (44%), where always saying “no selectivity” gets 25."], "binding": {"value": {"quantity": "adsorption energy, which is negative where it binds. With its sign turned it's the barrier to desorption, if none lies in the way of adsorption", "eV": {"r²SCAN+rVV10": -1.95, "optB88-vdW": -1.69, "rev-vdW-DF2": -1.65, "RPBE": -0.32}, "agreement": "The slab's 3 methods with dispersion agree on the sign, and span 0.30 eV, or 15% of r²SCAN+rVV10's value. RPBE, without dispersion, has the same sign as r²SCAN+rVV10."}, "relaxed_poses_above_the_lowest_in_r²SCAN+rVV10_eV": "0.00, 0.00, 0.00, 0.01, 0.02, 0.02. These are the relaxations' own energies, before any search for a lower magnetic state.", "held_by": "1 bond between its S and the face's Ir", "shortest_distances_Å": {"its S to the face's Ir": 2.31}, "states": {"the surface alone": {"bonded_neighbours_Å": {"Ir49": "9 Ir at 2.68 to 2.71", "Ir64": "9 Ir at 2.68 to 2.71"}, "bader_charges_e": {"Ir49": -0.07, "Ir64": -0.07}, "work_function_eV": 5.63, "d_band_centres_from_the_fermi_level_eV": {"Ir49": -2.39, "Ir64": -2.39}, "dipole_e_Å": 0.01}, "the free molecule": {"bonded_neighbours_Å": {"S69": "H79 1.34, C68 1.82", "H75": "C67 1.09"}, "bader_charges_e": {"S69": 0.0, "H75": -0.01}, "homo_lumo_gap_eV": {"r²SCAN+rVV10": 5.37}}, "the bound molecule": {"bonded_neighbours_Å": {"Ir49": "S69 2.31, 9 Ir at 2.73 to 2.77", "Ir64": "9 Ir at 2.66 to 2.74", "S69": "H79 1.35, C68 1.84, Ir49 2.31", "H75": "C67 1.11"}, "bader_charges_e": {"Ir49": 0.01, "Ir64": -0.08, "S69": 0.13, "H75": -0.01, "sum over the atoms from the gas": 0.23}, "work_function_eV": 4.39, "dipole_e_Å": 0.71}}, "vibrations": {"method": "r²SCAN+rVV10, harmonic, with imaginary wavenumbers written as negative", "moving_atoms": "C4H10S", "zero_point_energy_less_the_reactants_eV": 0.01, "wavenumbers_per_cm": [3093, 3065, 3056, 3030, 3013, 2969, 2952, 2945, 2767, 2556, 1482, 1474, 1463, 1435, 1427, 1393, 1367, 1312, 1307, 1278, 1226, 1203, 1127, 1072, 1059, 1035, 922, 902, 843, 769, 710, 679, 631, 390, 327, 283, 248, 214, 157, 151, 123, 78, 70, 54, 25]}, "positions_Å": "Ir49 0.00 6.26 12.71; Ir64 -1.37 3.90 12.57; C65 -1.94 1.63 16.27; C66 -0.66 2.44 16.18; C67 -0.93 3.90 15.84; C68 0.34 4.72 15.77; S69 0.02 6.37 15.02; H70 -2.59 2.00 17.07; H71 -2.51 1.70 15.34; H72 -1.74 0.58 16.45; H73 -0.02 2.02 15.39; H74 -0.09 2.37 17.11; H75 -1.45 3.94 14.86; H76 -1.63 4.35 16.56; H77 1.10 4.22 15.15; H78 0.75 4.92 16.76; H79 1.25 6.86 15.27"}, "reactions": [{"sort": "scission of its S–H bond", "equation": "BuSH → SBu* + H*, by S–H scission", "reacting_bonds": {"where_the_path's_search_began": "with the molecule's H brought to an Ir atom bonded to nine Ir, and its S to an Ir atom bonded to nine Ir", "bonds_to_break": ["S69–H79"], "pairs_that_the_search_drew_together": ["H79–Ir52", "S69–Ir51"]}, "outcome": "One saddle was found on the path.", "values": [{"quantity": "barrier, from the bound molecule to the highest saddle", "eV": {"r²SCAN+rVV10": 0.27, "optB88-vdW": 0.28, "rev-vdW-DF2": 0.24, "RPBE": 0.35}, "agreement": "The slab's 3 methods with dispersion span 0.04 eV, or 15% of r²SCAN+rVV10's value."}, {"quantity": "energy of the highest saddle, from the reactants apart", "eV": {"r²SCAN+rVV10": -1.68, "optB88-vdW": -1.41, "rev-vdW-DF2": -1.41, "RPBE": 0.02}, "agreement": "The slab's 3 methods with dispersion agree on the sign, and span 0.27 eV, or 16% of r²SCAN+rVV10's value."}, {"quantity": "reaction energy with all the products on the surface, from the reactants apart", "eV": {"r²SCAN+rVV10": -2.78, "optB88-vdW": -2.36, "rev-vdW-DF2": -2.38, "RPBE": -1.03}, "agreement": "The slab's 3 methods with dispersion agree on the sign, and span 0.42 eV, or 15% of r²SCAN+rVV10's value. RPBE, without dispersion, has the same sign as r²SCAN+rVV10."}], "notes": ["In the potential, 1 of the 46 paths that were found reached the product with no saddle."], "states": [{"state": "the path's start", "is": "a minimum", "energy_eV": -1.95, "lengths_Å": {"S69–H79": 1.35, "H79–Ir52": 3.14, "S69–Ir51": 2.31}, "bonded_neighbours_Å": {"Ir51": "S69 2.31, 9 Ir at 2.73 to 2.78", "Ir52": "9 Ir at 2.67 to 2.74", "S69": "H79 1.35, C68 1.84, Ir51 2.31", "H79": "S69 1.35"}, "bader_charges_e": {"Ir51": 0.01, "Ir52": -0.1, "S69": 0.12, "H79": 0.01, "sum over the atoms from the gas": 0.23}, "work_function_eV": 4.38, "dipole_e_Å": 0.71}, {"state": "the saddle", "is": "a saddle", "energy_eV": -1.68, "lengths_Å": {"S69–H79": 1.67, "H79–Ir52": 1.79, "S69–Ir51": 2.3}, "imaginary_wavenumber_per_cm": 673, "bonded_neighbours_Å": {"Ir51": "S69 2.30, 9 Ir at 2.72 to 2.78", "Ir52": "H79 1.79, 9 Ir at 2.69 to 2.76", "S69": "H79 1.67, C68 1.83, Ir51 2.30", "H79": "S69 1.67, Ir52 1.79"}, "bader_charges_e": {"Ir51": 0.03, "Ir52": -0.1, "S69": -0.04, "H79": 0.06, "sum over the atoms from the gas": 0.08}, "work_function_eV": 4.68, "dipole_e_Å": 0.54}, {"state": "the path's end", "is": "a minimum", "energy_eV": -2.78, "lengths_Å": {"S69–H79": 4.11, "H79–Ir52": 1.59, "S69–Ir51": 2.33}, "bonded_neighbours_Å": {"Ir51": "S69 2.33, 9 Ir at 2.72 to 2.76", "Ir52": "H79 1.59, 9 Ir at 2.72 to 2.74", "S69": "C68 1.85, Ir50 2.32, Ir51 2.33", "H79": "Ir52 1.59"}, "bader_charges_e": {"Ir51": 0.03, "Ir52": -0.02, "S69": -0.12, "H79": -0.07, "sum over the atoms from the gas": -0.12}, "work_function_eV": 4.76, "dipole_e_Å": 0.5, "other_bonds_since_the_reactants": "Ir50–S69 formed"}], "vibrations_at_its_top": {"method": "r²SCAN+rVV10, harmonic, with imaginary wavenumbers written as negative", "moving_atoms": "C4H10S", "zero_point_energy_less_the_reactants_eV": -0.15, "wavenumbers_per_cm": [3095, 3057, 3048, 3030, 3016, 2968, 2930, 2826, 2740, 1482, 1474, 1460, 1427, 1405, 1392, 1362, 1307, 1298, 1266, 1214, 1198, 1104, 1062, 1054, 1048, 1023, 904, 889, 757, 710, 683, 666, 398, 339, 285, 249, 218, 196, 164, 127, 108, 87, 57, 37, -680]}, "positions_Å": {"the saddle": "Ir51 2.72 1.56 12.70; Ir52 1.35 3.94 12.62; C65 7.49 2.10 16.26; C66 6.23 2.94 16.13; C67 5.01 2.09 15.78; C68 3.76 2.92 15.62; S69 2.34 2.00 14.93; H70 7.40 1.37 17.07; H71 7.69 1.55 15.34; H72 8.37 2.72 16.46; H73 6.37 3.69 15.33; H74 6.04 3.50 17.05; H75 5.22 1.56 14.82; H76 4.86 1.29 16.52; H77 3.94 3.78 14.95; H78 3.41 3.31 16.58; H79 1.56 3.34 14.29", "the path's end": "Ir50 4.06 -0.80 12.66; Ir51 2.71 1.56 12.67; Ir52 1.36 3.92 12.65; C65 8.13 -0.49 16.65; C66 7.09 0.58 16.36; C67 5.77 -0.03 15.90; C68 4.78 1.03 15.46; S69 3.33 0.32 14.55; H70 7.80 -1.15 17.46; H71 8.30 -1.11 15.76; H72 9.08 -0.05 16.94; H73 7.46 1.24 15.56; H74 6.93 1.22 17.23; H75 5.97 -0.69 15.05; H76 5.33 -0.66 16.68; H77 5.27 1.78 14.81; H78 4.34 1.58 16.30; H79 1.36 3.90 14.24"}}, {"sort": "scission of one of its C–H bonds", "equation": "BuSH → C₄H₉S* + H*, by C–H scission", "reacting_bonds": {"where_the_path's_search_began": "at a C bonded to two C and two H, with the molecule's H brought to an Ir atom bonded to nine Ir, and its C to an Ir atom bonded to nine Ir", "bonds_to_break": ["C67–H75"], "pairs_that_the_search_drew_together": ["H75–Ir52", "C67–Ir51"]}, "outcome": "One saddle was found on the path. The product has a lower form, which a learned potential found and DFT relaxed, and the way to it wasn't calculated. The reaction energy is that form's.", "values": [{"quantity": "barrier, from the bound molecule to the highest saddle", "eV": {"r²SCAN+rVV10": 0.74, "optB88-vdW": 0.9, "rev-vdW-DF2": 0.78, "RPBE": 0.95}, "agreement": "The slab's 3 methods with dispersion span 0.16 eV, or 22% of r²SCAN+rVV10's value."}, {"quantity": "energy of the highest saddle, from the reactants apart", "eV": {"r²SCAN+rVV10": -1.21, "optB88-vdW": -0.78, "rev-vdW-DF2": -0.87, "RPBE": 0.62}, "agreement": "The slab's 3 methods with dispersion agree on the sign, and span 0.43 eV, or 36% of r²SCAN+rVV10's value. RPBE, without dispersion, has the opposite sign to r²SCAN+rVV10."}, {"quantity": "reaction energy with all the products on the surface, from the reactants apart", "eV": {"r²SCAN+rVV10": -2.02, "optB88-vdW": -1.6, "rev-vdW-DF2": -1.63, "RPBE": -0.04}, "agreement": "The slab's 3 methods with dispersion agree on the sign, and span 0.42 eV, or 21% of r²SCAN+rVV10's value. RPBE, without dispersion, has the same sign as r²SCAN+rVV10."}], "states": [{"state": "the saddle", "is": "a saddle", "energy_eV": -1.21, "lengths_Å": {"C67–H75": 1.49, "H75–Ir52": 2.23, "C67–Ir51": 2.32}, "imaginary_wavenumber_per_cm": 887, "bonded_neighbours_Å": {"Ir51": "H75 1.64, C67 2.32, 9 Ir at 2.72 to 2.78", "Ir52": "9 Ir at 2.67 to 2.75", "C67": "H76 1.09, C68 1.51, C66 1.53, Ir51 2.32", "H75": "Ir51 1.64"}, "bader_charges_e": {"Ir51": 0.03, "Ir52": -0.09, "C67": -0.1, "H75": 0.04, "sum over the atoms from the gas": 0.23}, "work_function_eV": 4.21, "dipole_e_Å": 0.81, "other_bonds_since_the_reactants": "Ir62–S69 formed"}, {"state": "the settled product", "bonded_neighbours_Å": {"Ir51": "C67 2.13, 9 Ir at 2.70 to 2.78", "Ir52": "9 Ir at 2.67 to 2.73", "C67": "H76 1.10, C68 1.52, C66 1.53, Ir51 2.13", "H75": "Ir58 1.59"}, "bader_charges_e": {"Ir51": 0.08, "Ir52": -0.07, "C67": -0.08, "H75": -0.09}, "work_function_eV": 4.44, "dipole_e_Å": 0.68}]}], "other_sorts_that_were_searched": [{"sort": "scission of its C–S bond", "equation": "BuSH → SH* + C₄H₉*", "outcome": "The potential ranked it behind those above, so DFT didn't follow it."}], "rates": {"about": "Rates are by transition-state theory, from each named method's energies on r²SCAN+rVV10's structures, with a value for each temperature. The spread is the range of the methods' logarithms. rev-vdW-DF2 and optB88-vdW are close kin, so their agreement shows little. Gases are ideal, with their translation, rigid rotation, symmetry number and spin. Calculated vibrations are r²SCAN+rVV10's harmonic ones, of the whole molecule and of the surface's light atoms that it engages. A small imaginary one counts as real, and any under 50 cm⁻¹ is raised to that. Estimated vibrations come from a rule of ours, which turns a gas's rigid motions into soft vibrations and is fitted to calculated ones, so their prefactors are only typical ones. On 919 calculated states, most of them outside that fit, it misses the free energy's thermal part by 12% on average (about 13-fold in a rate at 280 °C), and by far more with bulky ligands, so it's shifted to match a like calculated state where there is one. Every site is taken to cover 0.2 nm², to match the calculated one, to ignore its neighbours and to trap each molecule that strikes it while it's empty. Desorption follows from that by detailed balance. “At once” marks a constant over kT/h, about 10¹³ s⁻¹, where this theory fails and no spread is given. A reaction's rate is how fast an unreacted site is converted for good, if that were its only reaction. A product can fall back until its by-product leaves, or until a further step uses it up, which is assumed to take a second. Only the time that a site spends unreacted is counted, so a rate can exceed that step's. An H atom that splits off an arriving molecule on a metal is assumed not to return. The rate includes the wait for a molecule, so it can't exceed the collisions, and methods that all reach that limit may still differ on the barrier. Tunnelling, other conformers and a weakly bound molecule's free gliding are left out, so the spread isn't the whole error. These are single steps on an ideal face, and not rates of growth.", "celsius": [150, 250, 350, 450], "gas_pressure_Pa": 10, "log10_collisions_with_a_site_per_second": [4.4, 4.4, 4.3, 4.3], "the_whole_molecule": {"vibrations": "calculated", "entropy_of_adsorption_J_per_mol_K_at_250_C_and_1_bar": -191, "desorption": {"log10_prefactor_per_second_at_250_C": 18.1, "arrhenius_activation_energy_eV_at_250_C": {"r²SCAN+rVV10": 1.88, "rev-vdW-DF2": 1.58, "optB88-vdW": 1.62}, "log10_rate_constant_per_second": {"r²SCAN+rVV10": [-4.3, 0.0, 2.9, 5.0], "rev-vdW-DF2": [-0.8, 2.9, 5.3, 7.0], "optB88-vdW": [-1.2, 2.5, 5.0, 6.8], "spread": [3.5, 2.9, 2.4, 2.0]}}, "log10_share_of_sites_taken_if_it_did_not_react": {"r²SCAN+rVV10": [0.0, 0.0, 0.0, -0.7], "rev-vdW-DF2": [0.0, 0.0, -1.0, -2.7], "optB88-vdW": [0.0, 0.0, -0.7, -2.5], "spread": [0.0, 0.0, 1.0, 2.0]}}, "reactions": [{"equation": "BuSH → SBu* + H*, by S–H scission", "vibrations": "calculated", "over_its_transition_state_from_the_bound_molecule": {"log10_prefactor_per_second_at_250_C": 13.0, "arrhenius_activation_energy_eV_at_250_C": {"r²SCAN+rVV10": 0.15, "rev-vdW-DF2": 0.12, "optB88-vdW": 0.16}, "log10_rate_constant_per_second": {"r²SCAN+rVV10": [11.2, 11.5, 11.8, 12.0], "rev-vdW-DF2": [11.6, 11.8, 12.0, 12.2], "optB88-vdW": [11.1, 11.4, 11.7, 11.9], "spread": [0.5, 0.4, 0.3, 0.3]}}, "log10_reverse_rate_constant_per_second": {"r²SCAN+rVV10": [0.7, 3.0, 4.5, 5.7], "rev-vdW-DF2": [2.2, 4.2, 5.6, 6.6], "optB88-vdW": [2.5, 4.4, 5.8, 6.7], "spread": [1.8, 1.4, 1.3, 1.0]}, "log10_chance_that_a_colliding_molecule_reacts_before_it_leaves": {"r²SCAN+rVV10": [0.0, 0.0, 0.0, 0.0], "rev-vdW-DF2": [0.0, 0.0, 0.0, 0.0], "optB88-vdW": [0.0, 0.0, 0.0, 0.0], "spread": [0.0, 0.0, 0.0, 0.0]}, "log10_rate_per_site_per_second_if_it_were_the_only_reaction": {"r²SCAN+rVV10": [4.4, 4.4, 4.3, 4.3], "rev-vdW-DF2": [4.4, 4.4, 4.3, 4.3], "optB88-vdW": [4.4, 4.4, 4.3, 4.3], "spread": [0.0, 0.0, 0.0, 0.0]}}, {"equation": "BuSH → C₄H₉S* + H*, by C–H scission", "note": "By r²SCAN+rVV10 at 150 °C its H could return within a second, so its rate holds only if that H is carried off.", "vibrations": "calculated and estimated", "over_its_transition_state_from_the_bound_molecule": {"log10_prefactor_per_second_at_250_C": 13.0, "log10_rate_constant_per_second": {"r²SCAN+rVV10": [5.7, 7.0, 8.0, 8.7], "rev-vdW-DF2": [5.2, 6.7, 7.7, 8.4], "optB88-vdW": [3.7, 5.5, 6.7, 7.6], "spread": [2.0, 1.5, 1.3, 1.1]}}, "log10_rate_per_site_per_second_if_it_were_the_only_reaction": {"r²SCAN+rVV10": [4.4, 4.4, 4.3, 4.3], "rev-vdW-DF2": [4.4, 4.4, 4.3, 4.3], "optB88-vdW": [3.6, 4.3, 4.3, 4.2], "spread": [0.8, 0.1, 0.0, 0.1]}}]}, "run_times": ["placing of the adsorbate's starts, by geometry alone: 3 s on 4 vCPUs (AMD EPYC).", "relaxations with a learned potential, and not DFT, 2 runs (79 atoms): 1 to 28 s each on one shared H100.", "anneals by molecular dynamics, and relaxations with a learned potential, and not DFT, 3 runs (79 atoms): 24 to 71 s each on one shared H100.", "search for poses with the learned potential PET-MAD-S 1.6.0 and D3 (79 atoms): 734 s on 16 vCPUs (Intel Xeon).", "r²SCAN+rVV10 relaxation, with the learned potential PET-MAD choosing the steps, 8 runs (64 to 79 atoms): 92 to 1,288 s each on 16 vCPUs (AMD EPYC, Intel Xeon).", "r²SCAN+rVV10 single point, with a search for lower electronic states, 9 runs (64 to 79 atoms): 586 to 2,572 s each on 16 vCPUs (AMD EPYC, Intel Xeon).", "r²SCAN+rVV10 relaxation of a molecule in the DFT code, with the learned potential PET-MAD choosing the steps (15 atoms): 48 s on 8 vCPUs (Intel Xeon).", "r²SCAN+rVV10 single point of a molecule in the DFT code, with a search for lower electronic states (15 atoms): 29 s on 8 vCPUs (AMD EPYC).", "search for the step's paths with the learned potential PET-MAD and D3(BJ), 3 runs (79 atoms): 745 to 2,356 s each on 16 vCPUs (AMD EPYC, Intel Xeon).", "r²SCAN+rVV10 search for saddles and their ends in the DFT code, with the learned potential PET-MAD choosing the steps, 2 runs (79 atoms): 1,589 to 8,990 s each on 32 vCPUs (AMD EPYC, Intel Xeon).", "rev-vdW-DF2 single point of a molecule in the DFT code, with a search for lower electronic states (15 atoms): 36 s on 8 vCPUs (AMD EPYC).", "optB88-vdW single point of a molecule in the DFT code, with a search for lower electronic states (15 atoms): 37 s on 8 vCPUs (AMD EPYC).", "RPBE single point of a molecule in the DFT code, with a search for lower electronic states (15 atoms): 20 s on 8 vCPUs (AMD EPYC).", "rev-vdW-DF2 single point, with a search for lower electronic states, 3 runs (64 to 79 atoms): 285 to 408 s each on 16 vCPUs (AMD EPYC).", "optB88-vdW single point, with a search for lower electronic states, 3 runs (64 to 79 atoms): 294 to 1,039 s each on 16 vCPUs (AMD EPYC, Intel Xeon).", "RPBE single point, with a search for lower electronic states, 3 runs (64 to 79 atoms): 264 to 689 s each on 16 vCPUs (AMD EPYC, Intel Xeon).", "rev-vdW-DF2 single points on 3 structures in the DFT code, with a search for lower electronic states, 2 runs (79 atoms): 1,296 to 1,477 s each on 16 vCPUs (AMD EPYC).", "optB88-vdW single points on 3 structures in the DFT code, with a search for lower electronic states, 2 runs (79 atoms): 1,013 to 1,147 s each on 16 vCPUs (AMD EPYC).", "RPBE single points on 3 structures in the DFT code, with a search for lower electronic states, 2 runs (79 atoms): 1,662 to 3,090 s each on 16 vCPUs (AMD EPYC, Intel Xeon).", "r²SCAN+rVV10 force constants by finite differences in the DFT code, 6 runs (79 atoms): 1,685 to 4,826 s each on 16 vCPUs (AMD EPYC, Intel Xeon).", "r²SCAN+rVV10 force constants by finite differences in the DFT code (15 atoms): 916 s on 8 vCPUs (Intel Xeon)."]}